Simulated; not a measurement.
{"formula": "K2ClF6", "space_group": "C2/m", "property": "relaxed structure and formation energy", "method": {"name": "r²SCAN", "program": "dft", "known_error": "On oxides and halides in our tests, it missed measured formation enthalpies by 0.07 eV per atom and volumes by 1% on average. Its competing phases and elements may have used any of our builds. Put on one zero, their energies agreed within 0.13 meV per atom in nine of ten, but about one magnetic run in fifty ended in another state."}, "notes": ["A learned potential took the relaxation's first steps, and DFT finished it. No distortion of lower symmetry was looked for, except any that an order of spins or orbitals brings, so the crystal may be unstable against one.", "The hull is built from a list of measured and predicted phases of these elements, in the same method. Most of those were relaxed by a learned potential and then loosely by DFT, which in a few left the potential's cell as it was.", "A label such as F1 counts that element's sites, in the structure's order.", "The formation energy is relative to bcc K, Cl₂ molecules and F₂ molecules.", "Our list of phases has no other structure of this formula, so none was compared.", "Its gap is called direct or indirect in the zone of the magnetic cell, which is twice as large as the crystal's primitive cell and folds its bands.", "r²SCAN can choose the wrong magnetic order, or give one to a crystal that really has none."], "caution": "Some of these results are doubtful; see the notes after them.", "structure": {"cell": {"a": 10.779, "b": 5.425, "c": 4.609, "beta": 89.8}, "sites": [["K", "4i", 0.3224, 0, 0.7284], ["Cl", "2a", 0, 0, 0], ["F", "4i", 0.1954, 0, 0.2316], ["F", "8j", 0.0655, 0.2356, 0.7761]], "relaxed_in": "r²SCAN", "before_relaxation": {"source": "a calculated one from the Alexandria database", "space_group": "C2/m", "cell": {"a": 11.051, "b": 5.533, "c": 4.755, "beta": 91.05}, "sites": [["K", "4i", 0.3185, 0, 0.7334], ["Cl", "2a", 0, 0, 0], ["F", "4i", 0.1966, 0, 0.2306], ["F", "8j", 0.0616, 0.2332, 0.7794]]}}, "values": {"formation_energy_eV_per_atom": -1.692, "energy_above_hull_meV_per_atom": 38, "cohesive_energy_eV_per_atom": 2.61, "band_gap_eV": 1.16, "gap_is_direct": false, "least_direct_gap_eV": 1.19, "density_g_per_cm3": 2.81, "volume_Å3_per_atom": 14.97, "magnetic_order": "antiferromagnetic", "kind_of_order_is_decided_in_this_method": true, "net_moment_μB_per_formula_unit": 0.0, "dimensions_of_bonding": 3, "is_polar": false, "nearest_neighbours_Å": {"Cl–F": 1.79, "K–F": 2.67}, "neighbours": {"K": "12 F at 2.67 to 3.06 Å [distorted KF₁₂ anticuboctahedron]", "Cl": "4 F at 1.79 Å", "F1": "1 Cl at 2.36 Å and 4 K (1 at 2.67, 1 at 2.69 and 2 at 2.73 Å)", "F2": "1 Cl at 1.79 Å and 4 K at 2.96 to 3.06 Å"}, "shortest_distances_of_other_pairs_Å": {"K–K": 3.77}, "lowest_mixture_of_other_formulas": [{"formula": "KClF6", "space_group": "R-3", "share_of_atoms": 0.444, "formation_energy_eV_per_atom": -1.269, "structure_is_from": "Alexandria"}, {"formula": "KClF4", "space_group": "I4/mcm", "share_of_atoms": 0.333, "formation_energy_eV_per_atom": -1.546, "structure_is_by_analogy": true}, {"formula": "KF", "space_group": "Fm-3m", "share_of_atoms": 0.222, "formation_energy_eV_per_atom": -2.929, "structure_is_from": "the Materials Project"}], "energy_above_that_mixture_meV_per_atom": 38}, "notes_on_the_results": {"notes": ["The relaxed crystal is itself among the listed phases, one from Alexandria.", "Where a spin is spread over several atoms, as here, the gap in r²SCAN was typically about half of HSE06's in our tests."]}, "run_times": {"relaxation_and_ground_state": ["The learned potential PET-MAD, first guess at the structure, which DFT may not use (9 atoms): 15 s on 4 vCPUs (AMD EPYC).", "r²SCAN single point, 15 runs: from 7 s (9 atoms, 90 k-points, light settings) to 13 s (18 atoms, 48 k-points, spin-polarised, light settings) on 4 vCPUs (Intel Xeon), summing to 2.7 min.", "r²SCAN single point, 6 runs (spin-polarised): from 7 s (18 atoms, 64 k-points, light settings) to 20 s (18 atoms, 144 k-points) on 16 vCPUs, summing to 68 s.", "r²SCAN relaxation (9 atoms, 144 k-points, spin-polarised, 6 steps): 19 s on 16 vCPUs (Intel Xeon).", "r²SCAN single point with band energies, 2 runs (18 atoms, 144 k-points, spin-polarised): 11 s (bands at 34 k-points) and 18 s (bands at 66 k-points) on 16 vCPUs (Intel Xeon).", "Together these used 43 vCPU-minutes."]}}